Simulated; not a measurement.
{"formula": "Ta3AsP6O24", "space_group": "R3", "property": "refractive index and optical absorption", "method": {"name": "r²SCAN by independent particles, moved to HSE06's gap, without excitons, local fields, phonons or spin–orbit coupling", "program": "dft", "known_error": "In our tests on 54 crystals with direct gaps over 1.2 eV, it missed the refractive index measured below the gap by 3% on average, while Abbe numbers were about a quarter too high, and absorption near the edge was often only half the measured."}, "notes": ["The onsets share the error of HSE06's gap. In our tests on 25 oxides of early transition metals to which it gave 2 to 4 eV, HSE06 missed the measured gap, mostly an edge of absorption, by 0.4 eV on average, and was usually too wide.", "Coordinates of k are in the reciprocal axes of the conventional cell.", "The remaining notes are on the crystal's structure and ground state.", "In a wide-gap oxide of Ti, V, Nb, Ta, Mo or W, the gap in r²SCAN is typically 0 to 15% below the measured edge of absorption, by our tests."], "caution": "Some of these results are doubtful; see the notes after them.", "values": {"refractive_index_at_long_wavelengths": 1.77, "electronic_permittivity": 3.14, "refractive_index_at_589_nm": 1.81, "refractive_index_at_589_nm_by_polarisation": {"across c": 1.81, "along c": 1.8}, "birefringence_at_long_wavelengths": 0.011, "birefringence_at_589_nm": 0.012, "abbe_number": 28, "onset_of_direct_absorption_at_1_per_μm_eV": 4.02, "onset_above_band_gap_eV": 0.06, "onset_of_direct_absorption_at_10_per_μm_eV": 4.67, "direct_absorption_at_589_nm_per_μm": 0, "efficiency_of_an_ideal_solar_cell_0.5_μm_thick_by_direct_absorption_percent": 0.0}, "structure": {"cell": {"a": 8.644, "c": 22.398}, "sites": [["Ta", "3a", 0, 0, 0], ["Ta", "3a", 0, 0, 0.215], ["Ta", "3a", 0, 0, 0.4963], ["As", "3a", 0, 0, 0.7104], ["P", "9b", 0.008, 0.2812, 0.1056], ["P", "9b", 0.0532, 0.668, 0.2733], ["O", "9b", 0.0184, 0.1892, 0.1631], ["O", "9b", 0.0213, 0.8257, 0.5492], ["O", "9b", 0.0661, 0.2069, 0.0525], ["O", "9b", 0.0772, 0.2365, 0.7647], ["O", "9b", 0.1468, 0.6751, 0.9289], ["O", "9b", 0.1563, 0.4787, 0.1129], ["O", "9b", 0.1839, 0.735, 0.3245], ["O", "9b", 0.1796, 0.7286, 0.6195]], "relaxed_in": "r²SCAN", "starting_structure": "a guess, made by putting other elements into another crystal's structure, and relaxing or resizing it with learned potentials"}, "ground_state": {"method": "r²SCAN", "program": "dft", "energy_above_hull_meV_per_atom": 0, "magnetic_order": "none"}, "notes_on_the_results": {"notes": ["Every transition is moved up by 0.91 eV, which makes the least direct gap 3.97 eV, as in HSE06. That is also its band gap.", "The transition across r²SCAN's least direct gap, at the zone-boundary point k = (0, 0, 1.5), is weak: its Kane energy 2|p|²/m is 0.04 eV, as a mean over polarisations (0.00 across c and 0.12 along c). The first transition at that point whose mean Kane energy is 1 eV or more lies 1.59 eV higher.", "The polarisations' onsets lie close together: their spread, from where one reaches 1 per μm to where all do, is 0.02 eV.", "Up to 11 eV, the mean ε₂, smoothed, has peaks of 1.0 at 4.7 eV, 6.4 at 6.7 eV and 2.3 at 8.0 eV.", "Spin–orbit coupling, which is left out, narrows the least direct gap by 0.06 eV, and may move the onsets by as much."]}, "run_times": {"this_property": ["HSE06 single point with band energies (34 atoms, 16 k-points, bands at 2 k-points): 50 s on 16 vCPUs (AMD EPYC).", "r²SCAN single point with independent-particle optics, 2 runs (34 atoms, 50 k-points): 21 s (1 k-point for the optics, 69 empty bands) and 4.0 min (118 empty bands) on 16 vCPUs (AMD EPYC).", "Together these used 83 vCPU-minutes."]}}